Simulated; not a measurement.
{"property": "adsorption energy", "adsorbate": "HBr", "adsorbate_name": "hydrogen bromide", "adsorbate_formula": "HBr", "surface": "bare IrO₂(110)", "series": ["Adsorption of the hydrogen halides on bare IrO₂(110), changing the halogen", "Adsorption of HBr on the bare (110) faces of rutile oxides, changing the metal"], "definition": "The energy of the slab with one adsorbate, less those of the relaxed clean slab and the free adsorbate, so that a negative one means binding. It has no zero-point, thermal or spin–orbit term.", "method": "Plane-wave PAW DFT, with a dipole correction and Gaussian smearing of 0.2 eV, extrapolated to none. r²SCAN+rVV10 relaxed the slabs at a cutoff of 570 eV with a shifted 2×2 mesh, and their energies are single points with a Γ-centred 3×3 mesh. rev-vdW-DF2, vdW-DF2 and RPBE each relaxed the lowest structure and its references again, with no search of its own (so a looser form may be lower in it) and with the slab scaled to its own lattice, at 510 eV (570 for vdW-DF2). The free adsorbate is in a box, at Γ with 0.01 eV of smearing. The DFT code's cutoffs are the middle of a smooth edge, and its single points have its search for lower electronic states. The slab's runs have no spin.", "slab": "The slab was cut from the bulk crystal, with 3 trilayers. The lowest is held at the bulk's places. Its cell has 72 O and 36 Ir, and one adsorbate on one side, which is 0.83 per nm².", "search": "The learned potential PET-MAD with D3 and another learned potential proposed poses from 208 starts and 24 further moves. DFT took a few steps in 17 trials, and went on to relax 8. The search was for the whole molecule, and didn't look for its reactions, whose products may lie much lower. Starts were put in contact, so a barrier may lie between the gas and a structure here.", "known_errors": "Against 5 measured energies of small molecules on RuO₂, IrO₂ and TiN, r²SCAN+rVV10 failed our check. It missed them by 0.47 eV on average (41% of their mean), mostly binding too strongly. The other methods' errors in the energies were 31% in rev-vdW-DF2, 17% in vdW-DF2 and 36% in RPBE. None of those adsorbates split or took the slab's atoms. Against the RPA on its own structures, on Cu, Ru, Mo and TiN, r²SCAN+rVV10 bound molecules more strongly by 0.42 eV on average (44%, in 38 cases), and atoms and radicals by 0.45 eV (12%, in 17). rev-vdW-DF2 did so by 21% and 13%. In 70 random cases, two searches that were at least as thorough as this one differed by over 0.05 eV in five (by up to 1.2 eV, or about 50%), and in a sixth only one of them found a minimum with the molecule whole. So a lower structure is missed in a few per cent or more. In 25 cases, 1.3 to 2 times the area moved the energy by 0.02 eV on average (1%), and 0.19 at most. On ten metallic faces two more held layers moved CO's and O's energies by 0.06 eV on average (2%), and by 0.13 at most.", "notes": ["This thin slab shears by about 0.2 Å across its rows, which a thick one may not."], "outcome": "No start stayed whole when DFT relaxed it, even one that began with no bond to the surface, so there is no value for the whole adsorbate. The rest is for the lowest product of those starts or of the same at other sites, which needn't be the lowest that there is.", "energy_of_that_product_eV": {"r²SCAN+rVV10": -3.19, "rev-vdW-DF2": -2.86, "vdW-DF2": -2.59, "RPBE": -2.24}, "agreement": "The 4 functionals agree on the sign. They span 0.95 eV, or 30% of r²SCAN+rVV10's value.", "in_r²SCAN+rVV10": {"geometry": {"about": "A bond here is a distance within 0.4 Å of the sum of two covalent radii, or 0.3 Å with H.", "binding": "It is split into Br (bonded to the surface's Ir) and H (bonded to the surface's O). Within the adsorbate 1 Br–H bond opened.", "bonds_to_the_surface": {"adsorbate Br to surface Ir (which had 5 O among its neighbours)": {"ang": [2.44], "bond_index_ICOBI": [0.59]}, "adsorbate H to surface O (which had bonds to 2 Ir)": {"ang": [0.98], "bond_index_ICOBI": [0.73]}}, "hydrogen_bonds_ang": [{"surface O–H···Br": 2.39}], "height_of_its_lowest_Br_over_the_outermost_O_ang": 1.26, "largest_move_in_the_slab_but_for_H_ang": {"O": 0.15}, "shortest_distance_to_its_periodic_images_ang": 10.3}, "rVV10's_term_within_the_whole_eV": -0.24, "bader_charges_e": {"net_on_the_adsorbate's_atoms": 0.24, "at_its_closest_bonds_before_and_after": {"adsorbate Br": [-0.13, -0.36], "surface Ir (which had 5 O among its neighbours)": [1.64, 1.64], "adsorbate H": [0.13, 0.6], "surface O (which had bonds to 2 Ir)": [-0.81, -1.06]}}, "dipole_of_the_free_adsorbate_debye": 0.83, "work_function_clean_and_covered_eV": [6.08, 6.14], "d_band_centre_of_the_clean_site_from_the_fermi_level_eV": {"Ir": -1.92}, "structure": {"about": "In Å, from the slab's nearest atom, with z along the outward normal.", "cell_ang": [[11.395, 0.0, 0.0], [-4.374, 10.522, 0.0], [0.0, 0.0, 26.0]], "adsorbate": ["Br 1.71 2.56 1.17", "H 0.42 0.62 0.63"], "nearest_atoms_of_the_slab": ["O 0.00 0.00 0.00", "Ir 1.78 2.67 -1.26", "Ir -1.32 0.94 -1.27", "Ir 1.38 -0.86 -1.27", "O 2.44 0.78 -1.33", "O -0.22 2.55 -1.33", "O 0.03 0.04 -2.47", "O 3.77 2.80 -1.25", "O 1.14 4.56 -1.25", "O 2.68 -1.71 -0.10", "O -2.61 1.82 -0.10", "O 3.56 5.34 -0.11", "O 0.26 -2.46 -1.20", "O -2.38 -0.70 -1.20"]}}, "as_the_other_functionals_relaxed_it": {"rev-vdW-DF2": {"lattice_longer_by_percent": 0.6, "bond_from_its_Br_to_Ir_ang": 2.45}, "vdW-DF2": {"lattice_longer_by_percent": 3.3, "bond_from_its_Br_to_Ir_ang": 2.51}, "RPBE": {"lattice_longer_by_percent": 1.7, "bond_from_its_Br_to_Ir_ang": 2.47}}, "orbital_levels_from_the_vacuum_eV": {"about": "An empty level within 1.2 eV of the vacuum is left out.", "r²SCAN+rVV10": {"free_adsorbate": {"highest_filled": -7.74}}}, "runs_below": "They are those on the slab with its adsorbate, and any that ran out of memory. The references' had like inputs, and are left out with their warnings. The first steps were stopped after six on purpose, which the DFT code can call a failure.", "run_times": ["relaxations with a learned potential, and not DFT (110 atoms): 26 s on one shared H100.", "search for poses with the learned potential PET-MAD-S 1.6.0 and D3 (110 atoms): 823 s on 16 vCPUs (AMD EPYC).", "r²SCAN+rVV10 first steps from several poses in the DFT code, 5 runs (110 atoms): 431 to 3,677 s each on 8 vCPUs (AMD EPYC, Intel Xeon).", "r²SCAN+rVV10 relaxation, 8 runs (110 atoms): 138 to 679 s each on 8 vCPUs (AMD EPYC, Intel Xeon).", "run in the DFT code that needed more memory, 2 runs: 406 to 520 s each on 8 vCPUs (AMD EPYC).", "r²SCAN+rVV10 single point (110 atoms): 1,436 s on 16 vCPUs (Intel Xeon).", "rev-vdW-DF2 relaxation (110 atoms): 153 s on 8 vCPUs (AMD EPYC).", "rev-vdW-DF2 single point (110 atoms): 240 s on 8 vCPUs (Intel Xeon).", "vdW-DF2 relaxation (110 atoms): 184 s on 8 vCPUs (AMD EPYC).", "vdW-DF2 single point (110 atoms): 145 s on 16 vCPUs (Intel Xeon).", "RPBE relaxation (110 atoms): 151 s on 8 vCPUs (AMD EPYC).", "RPBE single point (110 atoms): 238 s on 16 vCPUs (Intel Xeon)."]}